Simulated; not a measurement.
{"formula": "Ru4AuGa5", "space_group": "P4/mmm", "property": "relaxed structure and formation energy", "method": {"name": "r²SCAN", "program": "dft", "known_error": "On alloys and other crystals with few anions or none in our tests, it missed measured formation enthalpies by 0.05 eV per atom and volumes by 1.5% on average. Its competing phases and elements may have used any of our builds. Put on one zero, their energies agreed within 0.13 meV per atom in nine of ten, but about one magnetic run in fifty ended in another state."}, "notes": ["A learned potential took the relaxation's first steps, and DFT finished it. No distortion of lower symmetry was looked for, except any that an order of spins or orbitals brings, so the crystal may be unstable against one.", "The values with spin–orbit coupling rest on a further run, with no atom moved. All the others leave it out.", "The hull is built from a list of measured and predicted phases of these elements, in the same method. Most of those were relaxed by a learned potential and then loosely by DFT, which in a few left the potential's cell as it was.", "In our tests the cohesive energies of 22 transition metals missed by 0.4 eV per atom on average, and a compound carries its elements' errors in proportion.", "The states at the Fermi level are averaged over about 0.1 eV.", "A label such as Ru1 counts that element's sites, in the structure's order.", "The formation energy is relative to hcp Ru, fcc Au and α-Ga.", "Our list of phases has no other structure of this formula, so none was compared."], "values": {"formation_energy_eV_per_atom": -0.287, "energy_above_hull_meV_per_atom": 46, "cohesive_energy_eV_per_atom": 4.57, "band_gap_eV": 0.0, "states_at_fermi_level_per_eV_per_atom": 0.6, "unenhanced_sommerfeld_coefficient_mJ_per_K2_per_mol_of_atoms": 1.42, "density_g_per_cm3": 11.23, "volume_Å3_per_atom": 14.05, "magnetic_order": "none", "formation_energy_with_spin_orbit_eV_per_atom": -0.287, "band_gap_with_spin_orbit_eV": 0.0, "states_at_fermi_level_with_spin_orbit_per_eV_per_atom": 0.61, "dimensions_of_bonding": 3, "is_polar": false, "nearest_neighbours_Å": {"Ru–Ga": 2.51, "Au–Ga": 2.78}, "neighbours": {"Ru1": "8 Ga (4 at 2.51 and 4 at 2.67 Å), 5 Ru (1 at 2.99 and 4 at 3.07 Å) and 1 Au at 3.01 Å", "Ru2": "8 Ga (4 at 2.60 and 4 at 2.62 Å) and 6 Ru (1 at 2.95, 1 at 2.99 and 4 at 3.07 Å)", "Au": "8 Ga at 2.78 Å, 2 Ru at 3.01 Å and 4 Au at 3.07 Å", "Ga1": "8 Ru at 2.62 Å and 6 Ga (2 at 2.90 and 4 at 3.07 Å)", "Ga2": "4 Ru at 2.51 Å, 4 Au at 2.78 Å and 1 Ga at 2.82 Å", "Ga3": "8 Ru (4 at 2.60 and 4 at 2.67 Å) and 6 Ga (1 at 2.82, 1 at 2.90 and 4 at 3.07 Å)"}, "lowest_mixture_of_other_formulas": [{"formula": "Ru5AuGa6", "space_group": "Immm", "share_of_atoms": 0.9, "formation_energy_eV_per_atom": -0.333, "structure_is_by_analogy": true}, {"formula": "RuGa2", "space_group": "Fddd", "share_of_atoms": 0.075, "formation_energy_eV_per_atom": -0.439, "structure_is_from": "the Materials Project"}, {"formula": "Au", "share_of_atoms": 0.025}], "energy_above_that_mixture_meV_per_atom": 46}, "structure": {"cell": {"a": 3.067, "c": 14.942}, "sites": [["Ru", "2g", 0, 0, 0.2014], ["Ru", "2g", 0, 0, 0.4012], ["Au", "1a", 0, 0, 0], ["Ga", "1d", 0.5, 0.5, 0.5], ["Ga", "2h", 0.5, 0.5, 0.1169], ["Ga", "2h", 0.5, 0.5, 0.3057]], "relaxed_in": "r²SCAN", "before_relaxation": {"source": "a calculated one from the Alexandria database", "space_group": "P4/mmm", "cell": {"a": 3.102, "c": 15.078}, "sites": [["Ru", "2g", 0, 0, 0.2017], ["Ru", "2g", 0, 0, 0.4016], ["Au", "1a", 0, 0, 0], ["Ga", "1d", 0.5, 0.5, 0.5], ["Ga", "2h", 0.5, 0.5, 0.116], ["Ga", "2h", 0.5, 0.5, 0.3052]]}}, "notes_on_the_results": {"notes": ["No lower state came from starting with parallel or opposed spins."]}, "run_times": {"relaxation_and_ground_state": ["The learned potential PET-MAD, first guess at the structure, which DFT may not use (10 atoms): 11 s on 4 vCPUs (Intel Xeon).", "r²SCAN single point, 10 runs: from 8 s (10 atoms, 256 k-points, light settings) to 33 s (20 atoms, 128 k-points, spin-polarised, light settings) on 4 vCPUs (AMD EPYC), summing to 3.3 min.", "r²SCAN single point (20 atoms, 128 k-points, spin-polarised, light settings): 19 s on 16 vCPUs (AMD EPYC).", "r²SCAN relaxation (10 atoms, 288 k-points, 5 steps): 19 s on 4 vCPUs (AMD EPYC).", "r²SCAN relaxation (10 atoms, 676 k-points, 4 steps): 14 s on 16 vCPUs (AMD EPYC).", "r²SCAN single point with band energies (10 atoms, 324 k-points, bands at 162 k-points): 7 s on 16 vCPUs (AMD EPYC).", "r²SCAN single point with density of states (10 atoms, 162 k-points, 1,296-point k-mesh for the density of states): 19 s on 4 vCPUs (AMD EPYC).", "r²SCAN+SOC single point with density of states (10 atoms, 162 k-points, 1,296-point k-mesh for the density of states): 25 s on 16 vCPUs (AMD EPYC).", "Together these used 34 vCPU-minutes."]}}